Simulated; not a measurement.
{"material": "amorphous SiO₂/largely crystalline HfO₂ with an oxide layer of 50% Dy and 50% Zr, at 10.9×10¹⁴ cations/cm²", "family": "thinner and thicker dipole layers between amorphous silica and largely crystalline hafnia", "design": {"dopant": "Dy", "codopant": "Zr", "share": 50, "cations": 12}, "added_cations_1e14_per_cm2": {"Dy": 5.44, "Zr": 5.44}, "method": "Learned potentials made this structure. NEP89 quenched the two films, and PET-MAD relaxed them, and then, with every mass set to 25 u, melted the middle of the stack at 5000 K, held it at 3200 K for 4.5 ps, cooled it to 1400 K in 9 ps and then to 100 K, and relaxed it. r²SCAN in our DFT code at 500 eV (PAW, Γ point, dipole correction) then relaxed it for up to 12 steps, towards 0.12 eV/Å. Atoms tagged 0 stayed where the potentials put them, and those tagged 2 moved as one body. The undoped stacks' and crystalline oxides' values were calculated beforehand in our DFT code, with the same PAW files. A threshold shift is the vacuum step of a blank, which is the same stack with a layer of HfO₂, less this stack's. The learned potential is poor for open 4f shells, so it melted Y in place of Dy, and only the DFT relaxation tells the two apart. There Dy is trivalent, with its 4f electrons held in the core, so their levels are left out of the gap. The blank's layer has as many cations as this one. What HSE06 adds to the blank is taken from a blank with eight. No cell was tested for whether bonds still join the silica to the hafnia.", "check_against_measurements": "At this dose the method failed its check. With La, Al and Y, mean shifts from the blank were 0.37 V off, where predicting no shift gives 0.29, though the three came out in the measured order. From the stack with no layer, which wasn't the check's zero, they were 0.20 V off. The measured values were interpolated or scaled from other doses, and the other elements and quantities are unchecked at this one. Measured with Dy alone, in other stacks: about −0.25 V from a 1 nm cap, of which an unknown share reached the interface (Van Elshocht et al., Journal of Vacuum Science and Technology B 27, 209, 2009). No measured shift was compared for Zr.", "limits": "There is no silicon channel, gate metal or fixed charge, and the layer was put at the interface by hand. The potentials have no explicit long-range electrostatics. PET-MAD's energies favour large dipoles more than r²SCAN's do, so it probably exaggerates differences between layers. The slab's free faces can set its gap. The melt's height is fixed by an assumed volume for each oxide, which the added thickness mostly repeats.", "note": "This is one small glass. Its step scatters from glass to glass by 0.6 to 1.2 V, depending on the layer, so only the mean of many is a prediction. A state's shares are as our DFT code divides it among the atoms, and another division would give other shares.", "caution": "Some of these results are doubtful; see the notes after them.", "zero_of_the_shifts": "The blank only adds HfO₂ to HfO₂, which should shift nothing, yet its vacuum step lies 0.41 ± 0.05 V from that of the stack with no layer, for an unknown cause. So the zero of these shifts is unsure by about that much, and those from the blank were mostly more negative than the measured ones. This layer's mean shift is negative from the blank and positive from the stack with no layer, so the calculation doesn't show which way it moves a threshold.", "threshold_shift_of_all_cells_V": {"mean": -0.297, "standard_error": 0.068, "cells": 128, "mean_from_the_stack_with_no_layer": 0.113}, "r2SCAN": {"vacuum_step_hafnia_less_silica_eV": -0.975, "slab_gap_eV": 4.281, "highest_filled_state_shares": {"Si": 0.0, "O": 0.95, "Hf": 0.01, "Zr": 0.02, "Dy": 0.01}, "lowest_empty_state_shares": {"Si": 0.0, "O": 0.4, "Hf": 0.6, "Zr": 0.0, "Dy": 0.0}, "threshold_shift_V": -0.688, "largest_force_left_eV_per_angstrom": 0.266, "dopants": {"Dy": {"effective_coordination_number": 5.38, "oxygen_bond_angstrom": 2.291, "share_of_its_oxygens_on_Si": 0.28, "share_of_its_oxygens_on_Hf": 0.41}, "Zr": {"effective_coordination_number": 4.7, "oxygen_bond_angstrom": 2.049, "share_of_its_oxygens_on_Si": 0.22, "share_of_its_oxygens_on_Hf": 0.35}}, "Si_O_Si_bridges": 44, "oxygens_on_one_Si": 8, "O_O_bonds": 0}, "structure_from_the_learned_potentials": {"cell_angstrom": [10.5, 10.5, 31.0], "elements": "Si O O Si O O O O O O O O O O Si O O O O Si O Si O Si O O O Si O O Si O Si Si O O O O O Si O O Si Si Si Si Si O O O O O O Si Si O O O Si Si Si Si O O O O O O Si Si O O O O O Hf O O Hf Hf O O O Hf Hf O Hf O Hf O O Hf O O O O O O O O O O Hf Hf O Hf O Hf Hf Hf O O Hf O O O O O O O O Hf O O O O O O Hf O O Hf O Hf Hf O Hf O Hf Hf Hf O O O Zr O O Zr Dy Dy O O O O O O O Zr O O O O Dy O Dy O O O O Zr Zr Dy Dy O Zr O O", "tags": "011000001100101101111111010100100110011011101011111001101100001100000110122221121212221222111222221221211121111121112211121121211222111122212122111111111111111111111111111111111", "positions_angstrom": [[5.218, 5.362, 8.216], [6.395, 6.05, 16.991], [9.502, 5.691, 10.25], [4.324, 3.213, 6.327], [1.137, 1.319, 6.143], [6.629, 0.207, 6.345], [0.399, 10.289, 8.297], [4.559, 6.758, 7.657], [1.359, 5.109, 9.724], [3.687, 1.844, 12.433], [2.836, 3.386, 5.685], [2.194, 7.564, 6.873], [0.751, 7.894, 10.044], [7.838, 1.337, 8.462], [1.159, 3.452, 9.435], [0.368, 6.478, 12.083], [4.456, 1.588, 6.456], [8.87, 9.159, 9.708], [7.594, 6.792, 9.192], [8.856, 1.657, 12.446], [5.283, 5.38, 9.857], [4.737, 9.566, 9.617], [4.072, 10.178, 10.948], [7.196, 3.849, 13.521], [0.028, 6.51, 5.724], [4.67, 10.094, 13.464], [10.154, 7.907, 7.878], [0.521, 10.354, 13.178], [5.563, 3.87, 5.451], [4.366, 4.037, 7.749], [2.797, 3.167, 12.074], [4.326, 9.26, 6.504], [7.028, 4.199, 6.153], [8.49, 5.407, 9.036], [2.113, 10.255, 12.806], [3.38, 8.829, 8.869], [7.637, 2.713, 6.361], [6.153, 8.766, 10.083], [6.405, 2.661, 14.207], [1.472, 2.885, 6.421], [6.766, 8.742, 17.897], [8.317, 1.789, 10.923], [7.689, 8.104, 10.192], [0.607, 7.782, 6.554], [0.472, 6.296, 10.448], [0.201, 0.11, 6.676], [9.67, 7.563, 12.605], [6.441, 4.453, 12.183], [5.056, 6.678, 12.278], [10.435, 1.205, 12.468], [7.728, 5.019, 14.529], [1.792, 2.91, 8.013], [9.182, 0.542, 6.364], [5.169, 5.242, 11.514], [8.543, 2.458, 9.489], [9.522, 5.233, 7.774], [7.837, 3.928, 9.347], [1.93, 2.84, 10.732], [10.381, 8.952, 9.11], [7.81, 1.194, 6.861], [5.103, 0.162, 6.897], [3.623, 8.076, 7.443], [10.145, 2.832, 9.36], [8.263, 7.659, 11.691], [5.194, 0.178, 8.505], [0.514, 9.245, 5.84], [6.644, 5.122, 7.448], [0.252, 3.848, 5.948], [9.777, 5.136, 6.187], [3.606, 0.233, 12.398], [3.801, 4.399, 11.8], [8.309, 4.967, 5.465], [0.13, 1.897, 21.712], [5.406, 8.482, 23.724], [5.407, 5.763, 23.54], [1.909, 7.018, 25.122], [1.908, 5.764, 23.54], [9.489, 5.716, 16.606], [8.942, 6.18, 21.365], [5.404, 1.762, 25.113], [7.103, 4.653, 21.863], [3.654, 0.469, 25.478], [3.685, 9.02, 18.056], [7.155, 9.6, 24.01], [0.156, 4.355, 24.028], [1.903, 3.237, 23.731], [3.628, 8.706, 20.109], [7.152, 2.909, 25.548], [8.903, 1.762, 25.116], [8.905, 3.24, 23.735], [9.002, 7.68, 19.761], [3.677, 3.368, 20.221], [7.147, 9.845, 21.867], [7.155, 8.164, 25.544], [1.899, 0.514, 23.527], [8.91, 5.768, 23.546], [8.902, 0.515, 23.527], [1.908, 8.484, 23.724], [0.146, 7.225, 21.654], [0.153, 2.909, 25.549], [5.404, 0.511, 23.526], [1.913, 3.454, 13.431], [3.655, 4.352, 24.02], [1.91, 0.819, 21.433], [3.762, 4.633, 21.89], [5.356, 6.032, 21.369], [3.657, 8.166, 25.543], [1.807, 6.184, 21.476], [7.145, 3.422, 20.235], [0.196, 3.386, 20.29], [5.495, 2.098, 19.827], [3.695, 1.895, 21.654], [5.406, 7.016, 25.123], [5.163, 0.782, 16.782], [0.129, 10.072, 17.973], [3.664, 9.866, 21.869], [7.152, 0.468, 25.483], [3.659, 5.721, 25.495], [8.408, 10.235, 19.694], [5.403, 10.002, 19.89], [8.93, 2.321, 19.815], [3.656, 9.6, 24.006], [5.403, 4.667, 19.82], [3.863, 5.97, 17.78], [7.157, 5.721, 25.5], [7.133, 7.143, 21.5], [8.907, 8.487, 23.732], [0.088, 9.911, 21.527], [8.856, 0.799, 21.374], [5.406, 3.236, 23.729], [0.164, 5.721, 25.503], [1.902, 1.762, 25.115], [8.81, 4.833, 19.813], [5.442, 0.768, 21.463], [7.129, 8.6, 20.026], [0.122, 4.68, 21.859], [0.157, 9.602, 24.008], [0.151, 0.467, 25.484], [8.909, 7.019, 25.128], [0.147, 8.946, 19.693], [7.155, 4.354, 24.025], [1.666, 7.498, 19.529], [3.653, 2.91, 25.544], [0.16, 8.165, 25.542], [10.206, 0.808, 16.42], [2.12, 10.126, 19.817], [9.692, 2.92, 16.046], [5.021, 7.669, 17.386], [7.898, 6.975, 15.681], [3.24, 0.801, 17.832], [4.415, 3.937, 15.659], [6.82, 8.546, 14.54], [2.009, 4.809, 20.008], [0.254, 10.406, 14.77], [5.316, 7.432, 19.718], [0.331, 3.893, 18.32], [8.193, 0.586, 16.422], [5.212, 4.4, 17.412], [3.568, 7.183, 21.52], [8.025, 0.594, 13.26], [8.74, 3.23, 13.06], [4.362, 7.649, 15.442], [6.539, 0.614, 14.769], [1.906, 2.237, 19.93], [10.086, 4.709, 14.53], [10.315, 9.037, 12.574], [9.467, 6.956, 14.08], [7.175, 1.938, 21.683], [1.889, 1.619, 16.333], [9.012, 4.072, 17.565], [5.131, 8.089, 13.746], [1.74, 5.625, 17.958], [6.812, 0.624, 18.118], [1.503, 4.804, 15.849], [2.61, 3.286, 15.386], [3.629, 3.201, 18.142], [7.065, 3.371, 18.016]]}, "structure_after_r2SCAN": {"cell_angstrom": [10.5, 10.5, 31.0], "elements": "Si O O Si O O O O O O O O O O Si O O O O Si O Si O Si O O O Si O O Si O Si Si O O O O O Si O O Si Si Si Si Si O O O O O O Si Si O O O Si Si Si Si O O O O O O Si Si O O O O O Hf O O Hf Hf O O O Hf Hf O Hf O Hf O O Hf O O O O O O O O O O Hf Hf O Hf O Hf Hf Hf O O Hf O O O O O O O O Hf O O O O O O Hf O O Hf O Hf Hf O Hf O Hf Hf Hf O O O Zr O O Zr Dy Dy O O O O O O O Zr O O O O Dy O Dy O O O O Zr Zr Dy Dy O Zr O O", "tags": "011000001100101101111111010100100110011011101011111001101100001100000110122221121212221222111222221221211121111121112211121121211222111122212122111111111111111111111111111111111", "positions_angstrom": [[5.218, 5.362, 8.216], [6.099, 6.254, 16.496], [9.388, 5.743, 10.221], [4.324, 3.213, 6.327], [1.137, 1.319, 6.143], [6.629, 0.207, 6.345], [0.399, 10.289, 8.297], [4.559, 6.758, 7.657], [1.261, 5.098, 9.786], [3.515, 1.89, 12.502], [2.836, 3.386, 5.685], [2.194, 7.564, 6.873], [0.722, 7.872, 10.053], [7.838, 1.337, 8.462], [1.122, 3.443, 9.421], [0.133, 6.503, 12.116], [4.456, 1.588, 6.456], [8.84, 9.158, 9.639], [7.542, 6.84, 9.076], [8.83, 1.752, 12.362], [5.322, 5.343, 9.823], [4.694, 9.598, 9.596], [4.01, 10.329, 10.84], [7.2, 3.905, 13.473], [0.028, 6.51, 5.724], [4.568, 10.159, 13.304], [10.154, 7.907, 7.878], [0.418, 10.378, 12.936], [5.563, 3.87, 5.451], [4.366, 4.037, 7.749], [2.712, 3.229, 12.024], [4.326, 9.26, 6.504], [7.028, 4.199, 6.153], [8.419, 5.433, 8.974], [1.998, 10.213, 12.567], [3.38, 8.829, 8.869], [7.637, 2.713, 6.361], [6.084, 8.788, 10.049], [6.328, 2.71, 14.012], [1.472, 2.885, 6.421], [6.494, 8.8, 17.357], [8.222, 1.809, 10.87], [7.614, 8.144, 10.082], [0.607, 7.782, 6.554], [0.364, 6.299, 10.466], [0.201, 0.11, 6.676], [9.444, 7.713, 12.52], [6.454, 4.691, 12.226], [4.883, 6.765, 12.016], [10.412, 1.304, 12.318], [7.823, 4.89, 14.646], [1.792, 2.91, 8.013], [9.182, 0.542, 6.364], [5.13, 5.272, 11.461], [8.508, 2.48, 9.459], [9.522, 5.233, 7.774], [7.805, 3.945, 9.306], [1.94, 2.807, 10.653], [10.381, 8.952, 9.11], [7.81, 1.194, 6.861], [5.103, 0.162, 6.897], [3.623, 8.076, 7.443], [10.112, 2.829, 9.333], [8.068, 7.704, 11.604], [5.194, 0.178, 8.505], [0.514, 9.245, 5.84], [6.644, 5.122, 7.448], [0.252, 3.848, 5.948], [9.777, 5.136, 6.187], [3.477, 0.299, 12.291], [3.814, 4.364, 11.721], [8.309, 4.967, 5.465], [-0.356, 2.095, 21.077], [4.933, 8.686, 23.102], [4.934, 5.967, 22.917], [1.436, 7.221, 24.499], [1.435, 5.968, 22.917], [9.407, 6.03, 16.428], [8.473, 6.326, 20.757], [4.931, 1.966, 24.491], [6.627, 4.84, 21.253], [3.181, 0.673, 24.855], [3.273, 9.152, 17.492], [6.682, 9.804, 23.388], [-0.317, 4.559, 23.405], [1.43, 3.441, 23.109], [3.127, 8.849, 19.539], [6.68, 3.113, 24.925], [8.43, 1.966, 24.493], [8.433, 3.444, 23.112], [8.517, 7.746, 19.121], [3.177, 3.573, 19.577], [6.659, 10.045, 21.259], [6.682, 8.368, 24.921], [1.426, 0.718, 22.904], [8.437, 5.972, 22.923], [8.43, 0.719, 22.904], [1.435, 8.688, 23.101], [-0.334, 7.426, 20.996], [-0.319, 3.113, 24.926], [4.931, 0.715, 22.903], [1.702, 3.628, 13.234], [3.183, 4.556, 23.398], [1.44, 1.031, 20.815], [3.284, 4.816, 21.246], [4.894, 6.216, 20.766], [3.184, 8.37, 24.92], [1.348, 6.359, 20.857], [6.699, 3.634, 19.616], [-0.316, 3.575, 19.646], [4.966, 2.306, 19.178], [3.22, 2.107, 21.023], [4.934, 7.22, 24.5], [4.991, 0.913, 16.346], [-0.303, 9.971, 17.452], [3.24, 10.06, 21.248], [6.68, 0.671, 24.86], [3.186, 5.924, 24.872], [8.1, 10.296, 19.183], [5.005, 10.228, 19.23], [8.423, 2.397, 19.16], [3.184, 9.804, 23.384], [4.968, 4.86, 19.193], [3.465, 6.147, 17.209], [6.684, 5.925, 24.878], [6.679, 7.318, 20.916], [8.434, 8.691, 23.11], [-0.343, 10.098, 21.021], [8.406, 0.985, 20.795], [4.933, 3.44, 23.106], [-0.309, 5.925, 24.881], [1.43, 1.966, 24.492], [8.367, 4.93, 19.261], [4.953, 0.961, 20.833], [6.675, 8.767, 19.461], [-0.334, 4.878, 21.241], [-0.315, 9.806, 23.386], [-0.322, 0.671, 24.861], [8.436, 7.223, 24.506], [-0.357, 9.038, 19.239], [6.683, 4.558, 23.403], [1.285, 7.692, 19.035], [3.181, 3.114, 24.921], [-0.312, 8.369, 24.919], [10.032, 0.874, 16.01], [1.688, 10.322, 19.238], [9.597, 2.949, 15.51], [4.615, 7.797, 16.861], [7.803, 7.509, 15.898], [3.115, 0.88, 17.396], [4.149, 4.091, 15.098], [6.636, 8.64, 14.404], [1.517, 4.997, 19.383], [0.126, 10.28, 14.507], [4.858, 7.631, 19.17], [-0.138, 4.021, 17.706], [7.981, 0.743, 16.106], [4.867, 4.626, 16.845], [3.115, 7.355, 20.969], [8.076, 0.653, 13.197], [8.7, 3.354, 12.861], [3.959, 7.766, 14.956], [6.381, 0.646, 14.498], [1.435, 2.447, 19.321], [10.064, 5.042, 14.032], [10.158, 9.123, 12.254], [9.192, 7.212, 14.01], [6.694, 2.121, 21.016], [1.641, 1.595, 15.977], [8.604, 4.181, 16.721], [5.032, 8.159, 13.454], [1.124, 5.9, 17.395], [6.616, 0.972, 17.722], [1.264, 5.052, 15.413], [2.329, 3.42, 15.272], [3.158, 3.42, 17.427], [6.682, 3.52, 17.414]]}, "notes_on_the_results": {"known_limit": "Where our DFT code holds a lanthanide's 4f shell in the core, it uses pslibrary's PAW files with an added f projector. That projector was set by agreement with VASP, so a repeat in VASP isn't wholly independent. "}, "run_times": ["melt and quench of 2 cells with the learned potential PET-MAD, 64 runs (177 atoms): 2,281 to 5,021 s each on 4 vCPUs (AMD EPYC, Intel Xeon).", "r²SCAN relaxation in our DFT code, 128 runs (177 atoms): 111 to 1,542 s each on 16 vCPUs (AMD EPYC, Intel Xeon).", "HSE06 single point in our DFT code, 4 runs (177 atoms): 526 to 774 s each on 16 vCPUs (AMD EPYC)."]}